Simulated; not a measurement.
{"title": "On LaF₃(0001), one La atom takes 2 H in exchange for the surface's halide", "sort": "ligand exchange", "process": "A model of a step in thermal atomic layer etching. Materials and reagents are varied systematically, so this pair needn't be a known or workable etch.", "surface": "LaF₃(0001). The reacting atom is one of the top La atoms, chosen for its low coordination. It starts with 9 F as neighbours, of which no F is terminal.", "notation": "Each energy is that of its equation's right side less the left, so it's negative where energy is released. What isn't in square brackets is a gas.", "series": [{"series": "On fluorides and fluorinated surfaces, a metal atom takes 2 H in exchange for the surface's halide", "what_changes": "the surface", "here": "LaF₃(0001)"}, {"series": "On LaF₃(0001), one La atom takes 2 of an anionic ligand in exchange for the surface's halide", "what_changes": "the ligand", "here": "H"}, {"series": "On LaF₃(0001), one La atom takes one H after another", "what_changes": "their number", "here": 2}], "method": {"slab": "The slab was cut from the crystal, at r²SCAN+rVV10's lattice, as a stoichiometric and nonpolar one whose ending the learned potential PET-MAD chose. Both its sides were relaxed in r²SCAN+rVV10 before its lowest atoms were held. For this record DFT relaxed all but the 24 held atoms of the slab's 108 (La₂₇F₈₁), in a periodic cell of 12.39 by 12.39 Å at 60° (1.33 nm²) that is 30 Å high.", "dft": "Plane-wave PAW DFT in our DFT code, with a cutoff of 570 eV (around which the plane waves fade out), the Γ point alone, Gaussian smearing of 0.02 eV and a dipole correction. Each gas is one molecule in a box, at the same cutoff. Structures were converged on r²SCAN+rVV10's own forces, to 0.03 eV/Å unless a doubt says otherwise, by our optimiser, in which a learned potential only chooses the next point. Each energy is then a single point with a search for lower electronic states, magnetic ones included. The values in HSE06-D3(BJ), rev-vdW-DF2, RPBE and ωB97M-V are such single points on r²SCAN+rVV10's structures, and not those methods' own minima or saddles. RPBE has no dispersion term, so can put a state that dispersion binds, as it does a large adsorbed molecule, far too high. The values on a finer k-mesh are single points on the same structures.", "search": "Each changed surface was searched with the potential PET-MAD-S 1.6, learned from r²SCAN without spin, with D3(BJ) added, in 144 to 480 relaxations from random starts, short hot dynamics, ligands placed anew and hops of anions. Only forms in which every ligand is whole and bonded to the reacting atom, and no other metal atom has moved by over 1.6 Å, were counted. Those counts include a deeper search, from new starts and with more moves of anions, for the surface with 2 H on its La atom and 2 F fewer and the surface without its La atom and 3 F. The vacancy was also searched without the limit on moves, which gained 0.1 eV at most. Molecules' shapes and spins were searched with the learned potential OrbMol-v2. DFT relaxed the lowest one or few of each, and its own lowest is given. A lower form may exist.", "crystal": "The bulk crystal is LaF₃ in the space group P-3c1, relaxed in r²SCAN+rVV10, with a 4×4×3 mesh of k-points."}, "known_errors": ["This sort missed our check against the temperatures at which chlorosilanes and TiCl₄ begin to etch fluoride powders, which tests only an order. Over 17 cases, the energy of an atom's whole removal from one flat face in r²SCAN+rVV10 put 28 of 38 like pairs (74%) in the measured order, where the mark was 75% and chance gives 50%. Those cases rest on seven slabs, and no other ligand or sort of surface was tested.", "A search with twice the effort and another seed led DFT to a form of one of the changed surfaces over 0.1 eV lower in 11 of 46 repeated cases (by up to 1.33 eV). Those repeats were made without any deeper search. On halides, slabs with 1.5 to 2.1 times the atoms changed 12 cases' energies by 0.076 eV on average (2.1% of their mean size), and by at most 0.22. VASP, on the same structures and where it found the same total moments, changed 26 cases' energies by 0.035 eV on average (1.3% of their mean size), and by at most 0.18. A finer k-mesh changed 24 cases' energies by 0.007 eV on average (0.2% of their mean size), and by at most 0.08.", "With two or more ligands on the atom, one search alone can miss a far lower form. ", "Molecules and crystals passed our check of the changes between like cases, against measured or tabulated enthalpies, which include the vibrations that these energies lack. r²SCAN+rVV10's mean errors, with their shares of the enthalpies' mean size, were 0.17 eV (5%) for 19 sublimations of halides, 0.10 eV (9%) for 13 gaseous dimers and adducts, 0.31 eV (33%) for 9 gas reactions that each exchange two to four F for Cl (half of it from InF₃ alone) and 0.33 eV (35%) for 4 reactions that form gaseous acetylacetonates. In the first two groups its values mostly lie above the enthalpies. On r²SCAN+rVV10's structures the four shares were 4, 8, 50 and 52% in HSE06-D3(BJ); 11, 10, 39 and 46% in rev-vdW-DF2; 43, 42, 41 and 53% in RPBE; 4, 5, 35 and 24% in ωB97M-V.", "Energies are electronic ones, extrapolated to no smearing, with no zero-point, thermal or entropy terms and no spin–orbit coupling. They hold for this slab and coverage, and the slab's size wasn't varied for this case.", "These are differences between minima. No barrier was calculated, nor any decomposition of the ligands, and each gas is the one written molecule, though some would condense or form larger ones."], "values": [{"quantity": "energy to take up the last ligand from its acid", "definition": "[the surface with 1 H on its La atom and 1 F fewer] + H₂ → [the surface with 2 H on its La atom and 2 F fewer] + HF", "eV": {"r²SCAN+rVV10": 2.47, "HSE06-D3(BJ)": 2.23, "rev-vdW-DF2": 2.39, "RPBE": 2.19, "ωB97M-V": 2.38, "r²SCAN+rVV10 on a finer k-mesh": 2.48}, "agreement": "The 4 methods with dispersion agree on the sign, and span 0.24 eV, or 10% of r²SCAN+rVV10's value. RPBE, without dispersion, has the same sign as r²SCAN+rVV10."}, {"quantity": "energy for the atom to leave with its ligands", "definition": "[the surface with 2 H on its La atom and 2 F fewer] → [the surface without its La atom and 3 F] + LaH₂F", "eV": {"r²SCAN+rVV10": 6.59, "HSE06-D3(BJ)": 6.35, "rev-vdW-DF2": 5.82, "RPBE": 3.9, "ωB97M-V": 6.72, "r²SCAN+rVV10 on a finer k-mesh": 6.59}, "agreement": "The 4 methods with dispersion agree on the sign, and span 0.90 eV, or 14% of r²SCAN+rVV10's value. RPBE, without dispersion, has the same sign as r²SCAN+rVV10."}, {"quantity": "energy for the atom to leave as its plain halide", "definition": "[the starting surface] → [the surface without its La atom and 3 F] + LaF₃", "eV": {"r²SCAN+rVV10": 6.3, "HSE06-D3(BJ)": 5.88, "rev-vdW-DF2": 5.32, "RPBE": 3.04, "ωB97M-V": 6.5, "r²SCAN+rVV10 on a finer k-mesh": 6.31}, "agreement": "The 4 methods with dispersion agree on the sign, and span 1.18 eV, or 19% of r²SCAN+rVV10's value. RPBE, without dispersion, has the same sign as r²SCAN+rVV10."}, {"quantity": "energy of the whole removal from this site", "definition": "[the starting surface] + 2 H₂ → [the surface without its La atom and 3 F] + LaH₂F + 2 HF", "eV": {"r²SCAN+rVV10": 11.37, "HSE06-D3(BJ)": 10.58, "rev-vdW-DF2": 10.37, "RPBE": 7.9, "ωB97M-V": 11.36, "r²SCAN+rVV10 on a finer k-mesh": 11.38}, "agreement": "The 4 methods with dispersion agree on the sign, and span 1.00 eV, or 9% of r²SCAN+rVV10's value. RPBE, without dispersion, has the same sign as r²SCAN+rVV10."}, {"quantity": "energy of the whole removal from the bulk crystal", "definition": "[one La atom's share of the bulk crystal] + 2 H₂ → LaH₂F + 2 HF", "eV": {"r²SCAN+rVV10": 9.64, "HSE06-D3(BJ)": 9.11, "rev-vdW-DF2": 8.97, "RPBE": 7.24, "ωB97M-V": 9.59}, "agreement": "The 4 methods with dispersion agree on the sign, and span 0.67 eV, or 7% of r²SCAN+rVV10's value. RPBE, without dispersion, has the same sign as r²SCAN+rVV10."}, {"quantity": "energy to take up the last ligand from another reagent", "definition": "[the surface with 1 H on its La atom and 1 F fewer] + SiH₄ → [the surface with 2 H on its La atom and 2 F fewer] + SiH₃F", "eV": {"r²SCAN+rVV10": 1.32, "HSE06-D3(BJ)": 1.23, "rev-vdW-DF2": 1.29, "RPBE": 1.22, "ωB97M-V": 1.28, "r²SCAN+rVV10 on a finer k-mesh": 1.32}, "agreement": "The 4 methods with dispersion agree on the sign, and span 0.09 eV, or 7% of r²SCAN+rVV10's value. RPBE, without dispersion, has the same sign as r²SCAN+rVV10."}, {"quantity": "energy of the whole removal from this site by that reagent", "definition": "[the starting surface] + 2 SiH₄ → [the surface without its La atom and 3 F] + LaH₂F + 2 SiH₃F", "eV": {"r²SCAN+rVV10": 9.06, "HSE06-D3(BJ)": 8.58, "rev-vdW-DF2": 8.17, "RPBE": 5.96, "ωB97M-V": 9.15, "r²SCAN+rVV10 on a finer k-mesh": 9.06}, "agreement": "The 4 methods with dispersion agree on the sign, and span 0.98 eV, or 11% of r²SCAN+rVV10's value. RPBE, without dispersion, has the same sign as r²SCAN+rVV10."}], "notes": ["With 1 H, 1 H lies under the surface, and no way there was calculated. So that state's energy isn't that of binding on top.", "In the search for the surface with 2 H on its La atom and 2 F fewer, the learned potential met a form 0.71 eV below its own lowest, in which a ligand broke up or bonded to another atom than a metal's, and which DFT didn't calculate. That potential is unreliable where electrons pass to such a metal: it put a hydride on ZrF₄ 2.2 eV lower with its H moved to an F, which in r²SCAN+rVV10 is 2.7 eV higher.", "With 2 H, a form with a ligand on a neighbouring atom may lie lower."], "states": {"about": "All of these are r²SCAN+rVV10's, unless a key names another method. An atom's number is its place in the cell, and a bonded neighbour is any atom within about 1.3 times the sum of the covalent radii. A slab's gap and edges are those of the whole thin slab at its k-points, surface states and underside included, so they aren't the material's own. Where a molecule has no bound empty level, its LUMO is a state of its box. The dipole is the whole cell's, and is positive where its positive end is on top. Numbers differ from state to state. Positions are those of the reacting atom, its ligands and their bonded neighbours, or of the atoms around a vacancy, with the vacuum along +z.", "each": [{"state": "the starting surface", "formula": "La₂₇F₈₁", "bonded_neighbours_Å": {"La27": "9 F at 2.37 to 2.97"}, "bonds_that_tie_it_to_the_surface_Å": {"La27": [2.37, 2.41, 2.42, 2.43, 2.48, 2.49, 2.51, 2.59, 2.97]}, "bader_charges_e": {"La27": 2.39}, "gap_eV": {"r²SCAN+rVV10": 6.93, "HSE06-D3(BJ)": 9.03}, "band_edges_from_the_vacuum_eV": {"r²SCAN+rVV10": {"highest_filled": -8.97, "lowest_empty": -2.04}, "HSE06-D3(BJ)": {"highest_filled": -10.04, "lowest_empty": -1.01}}, "dipole_e_Å": 0.01, "positions_Å": "La27 4.07 2.27 14.47; F65 6.55 1.16 13.26; F75 4.26 2.13 12.07; F83 3.93 4.47 13.26; F84 1.91 1.52 13.26; F85 4.13 0.00 13.67; F86 2.06 3.58 15.10; F87 6.19 3.58 14.66; F98 5.65 0.96 15.67; F99 2.54 0.83 15.67"}, {"state": "the surface with 1 H on its La atom and 1 F fewer", "formula": "La₂₇HF₈₀", "other_starts_relaxed_by_dft_lie_higher_by_eV": [0.16, 0.17, 0.23], "bonded_neighbours_Å": {"La27": "H108 2.32, 8 F at 2.37 to 2.77"}, "bonds_that_tie_it_to_the_surface_Å": {"La27": [2.37, 2.38, 2.41, 2.5, 2.51, 2.53, 2.7, 2.77]}, "ligands'_bonds_to_metal_atoms_Å": ["H: H108–La7 2.32, H108–La14 2.32, H108–La27 2.32"], "rise_from_its_starting_place_Å": -0.01, "bader_charges_e": {"La27": 2.33, "H108": -0.58}, "gap_eV": {"r²SCAN+rVV10": 5.07, "HSE06-D3(BJ)": 6.67}, "dipole_e_Å": -0.07}, {"state": "the surface with 2 H on its La atom and 2 F fewer", "formula": "La₂₇H₂F₇₉", "other_starts_relaxed_by_dft_lie_higher_by_eV": [0.09, 0.09, 0.15], "bonded_neighbours_Å": {"La27": "H107 2.31, H108 2.37, F97 2.39, F75 2.40, F86 2.50, F85 2.50, F83 2.53, F84 2.69, F65 2.76"}, "bonds_that_tie_it_to_the_surface_Å": {"La27": [2.39, 2.4, 2.5, 2.5, 2.53, 2.69, 2.76]}, "ligands'_bonds_to_metal_atoms_Å": ["H: H107–La7 2.31, H107–La14 2.32, H107–La27 2.31", "H: H108–La7 2.38, H108–La27 2.37"], "rise_from_its_starting_place_Å": -0.02, "bader_charges_e": {"La27": 2.27, "H107": -0.58, "H108": -0.64, "sum over the ligands": -1.22}, "gap_eV": {"r²SCAN+rVV10": 4.21, "HSE06-D3(BJ)": 5.74}, "band_edges_from_the_vacuum_eV": {"r²SCAN+rVV10": {"highest_filled": -6.37, "lowest_empty": -2.16}, "HSE06-D3(BJ)": {"highest_filled": -6.88, "lowest_empty": -1.14}}, "dipole_e_Å": -0.09, "positions_Å": "La7 6.07 -1.13 14.46; La14 2.21 -1.12 14.48; La27 4.11 2.24 14.46; F65 6.42 1.28 13.30; F75 4.17 2.00 12.06; F83 4.09 4.46 13.24; F84 1.86 1.36 13.28; F85 2.05 3.58 14.95; F86 6.19 3.57 14.84; F97 2.58 0.88 15.69; H107 4.14 0.01 13.87; H108 5.61 0.87 15.66"}, {"state": "H₂", "formula": "H₂", "bonded_neighbours_Å": {"H1": "H2 0.74"}, "bader_charges_e": {"H1": 0.0, "H2": 0.0}}, {"state": "HF", "formula": "HF", "bonded_neighbours_Å": {"H1": "F2 0.92"}, "bader_charges_e": {"H1": 0.72, "F2": -0.72}}, {"state": "the surface without its La atom and 3 F", "formula": "La₂₆F₇₈", "other_starts_relaxed_by_dft_lie_higher_by_eV": [0.05, 0.15], "bonded_neighbours_Å": {"F82": "La15 2.37, La26 2.47, La14 2.67", "F73": "La25 2.37, La26 2.58, La24 2.66", "F81": "La5 2.45, La24 2.46, La22 2.61", "F94": "La7 2.43, La19 2.55, La25 2.61", "F84": "La19 2.33, La22 2.37", "F83": "La7 2.31, La14 2.42", "F95": "La14 2.32, La15 2.37", "La15": "8 F at 2.37 to 2.96"}, "gap_eV": {"r²SCAN+rVV10": 6.39, "HSE06-D3(BJ)": 8.53}, "dipole_e_Å": 0.2, "positions_Å": "La15 0.14 2.26 14.46; F73 4.30 2.24 11.92; F81 4.04 4.77 13.41; F82 2.01 1.29 13.35; F83 4.10 -0.75 15.29; F84 -5.83 3.83 15.07; F94 6.53 1.07 13.49; F95 1.17 0.60 15.81"}, {"state": "LaH₂F", "formula": "LaH₂F", "bonded_neighbours_Å": {"La1": "F4 2.07, H2 2.11, H3 2.11"}, "bader_charges_e": {"La1": 2.0, "H2": -0.64, "H3": -0.64, "F4": -0.72}, "homo_lumo_gap_eV": {"r²SCAN+rVV10": 3.6, "HSE06-D3(BJ)": 4.01}, "positions_Å": "La1 8.62 7.49 7.75; H2 9.45 8.81 6.34; H3 6.55 7.23 7.43; F4 8.94 8.23 9.66"}, {"state": "LaF₃", "formula": "LaF₃", "bonded_neighbours_Å": {"La1": "F2 2.10, F3 2.10, F4 2.10"}, "bader_charges_e": {"La1": 2.24, "F4": -0.75}}, {"state": "SiH₄", "formula": "SiH₄", "bonded_neighbours_Å": {"Si1": "H2 1.48, H4 1.48, H3 1.48, H5 1.48"}, "bader_charges_e": {"Si1": 2.77, "H5": -0.69}}, {"state": "SiH₃F", "formula": "SiH₃F", "bonded_neighbours_Å": {"Si1": "H3 1.48, H2 1.48, H4 1.48, F5 1.60"}, "bader_charges_e": {"Si1": 2.96, "H4": -0.7, "F5": -0.87}}]}, "run_times": ["r²SCAN+rVV10 relaxation in our DFT code, with the learned potential PET-MAD choosing the steps, 15 runs (104 to 108 atoms): 36 to 144 s each on 16 vCPUs (AMD EPYC, Intel Xeon).", "r²SCAN+rVV10 single point in our DFT code, with a search for lower electronic states, 20 runs (104 to 108 atoms): 54 to 420 s each on 16 vCPUs (AMD EPYC, AMD EPYC 9755, Intel Xeon).", "search for low forms with the learned potential PET-MAD and D3(BJ), 7 runs (104 to 108 atoms): 1,396 to 3,701 s each on 16 vCPUs (AMD EPYC, Intel Xeon).", "search for low forms with the learned potential PET-MAD and D3(BJ) (108 atoms): 1,878 s on 32 vCPUs (AMD EPYC).", "rev-vdW-DF2 single point in our DFT code, with a search for lower electronic states, 5 runs (104 to 108 atoms): 42 to 260 s each on 16 vCPUs (AMD EPYC, Intel Xeon).", "RPBE single point in our DFT code, with a search for lower electronic states, 5 runs (104 to 108 atoms): 34 to 51 s each on 16 vCPUs (AMD EPYC).", "HSE06-D3(BJ) single point in our DFT code, with a search for lower electronic states, 2 runs (104 to 108 atoms): 15 to 16 s each on one H100.", "ωB97M-V single point in our DFT code, with a search for lower electronic states, 3 runs (104 to 108 atoms): 33 to 36 s each on one H200.", "HSE06-D3(BJ) single point in our DFT code, with a search for lower electronic states, 2 runs (108 atoms): 371 to 775 s each on 16 vCPUs (AMD EPYC, Intel Xeon).", "ωB97M-V single point in our DFT code, with a search for lower electronic states, 2 runs (108 atoms): 1,399 to 1,922 s each on 16 vCPUs (Intel Xeon).", "search for a molecule's low forms with the learned potential OrbMol-v2, 6 runs (2 to 5 atoms): 13 to 17 s each on 8 vCPUs (AMD EPYC).", "r²SCAN+rVV10 relaxation of a molecule in our DFT code, with the learned potential OrbMol-v2 choosing the steps, 6 runs (2 to 5 atoms): 10 to 37 s each on 16 vCPUs (AMD EPYC).", "r²SCAN+rVV10 single point of a molecule in our DFT code, with a search for lower electronic states, 12 runs (2 to 5 atoms): 27 to 137 s each on 8 vCPUs (AMD EPYC, Intel Xeon).", "rev-vdW-DF2 single point of a molecule in our DFT code, with a search for lower electronic states, 6 runs (2 to 5 atoms): 16 to 73 s each on 8 vCPUs (AMD EPYC, Intel Xeon).", "RPBE single point of a molecule in our DFT code, with a search for lower electronic states, 6 runs (2 to 5 atoms): 8 to 35 s each on 8 vCPUs (AMD EPYC, Intel Xeon).", "HSE06-D3(BJ) single point of a molecule in our DFT code, with a search for lower electronic states, 6 runs (2 to 5 atoms): 19 to 102 s each on 8 vCPUs (AMD EPYC, Intel Xeon).", "ωB97M-V single point of a molecule in our DFT code, with a search for lower electronic states, 6 runs (2 to 5 atoms): 66 to 264 s each on 8 vCPUs (AMD EPYC, Intel Xeon).", "HSE06-D3(BJ) single point in our DFT code, with a search for lower electronic states (104 atoms): 16 s on one H200.", "r²SCAN+rVV10 single point of the bulk crystal in our DFT code, with a search for lower electronic states (24 atoms): 11 s on 16 vCPUs (AMD EPYC).", "rev-vdW-DF2 single point of the bulk crystal in our DFT code, with a search for lower electronic states (24 atoms): 9 s on 16 vCPUs (AMD EPYC).", "RPBE single point of the bulk crystal in our DFT code, with a search for lower electronic states (24 atoms): 9 s on 16 vCPUs (AMD EPYC).", "HSE06-D3(BJ) single point of the bulk crystal in our DFT code, with a search for lower electronic states (24 atoms): 364 s on 16 vCPUs (AMD EPYC).", "ωB97M-V single point of the bulk crystal in our DFT code, with a search for lower electronic states (24 atoms): 36 s on one H200."]}